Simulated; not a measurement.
{"formula": "CsLiZn2Br6", "space_group": "C2/c", "property": "relaxed structure and formation energy", "method": {"name": "r²SCAN+rVV10", "program": "dft"}, "notes": ["The hull is built from a list of measured and predicted phases of these elements, in the same method. Most of those were relaxed by a learned potential and then loosely by DFT, which in a few left the potential's cell as it was.", "A label such as Br1 counts that element's sites, in the structure's order.", "The formation energy is relative to bcc Cs, bcc Li, hcp Zn and solid Br₂.", "The gap of a halide in r²SCAN+rVV10 is typically 25 to 35% too narrow, by our tests."], "caution": "Some of these results are doubtful; see the notes after them.", "structure": {"cell": {"a": 13.555, "b": 15.983, "c": 6.446, "beta": 96.58}, "sites": [["Cs", "4e", 0, 0.1191, 0.25], ["Li", "4e", 0, 0.6257, 0.25], ["Zn", "8f", 0.1947, 0.4219, 0.192], ["Br", "8f", 0.1093, 0.3053, 0.0336], ["Br", "8f", 0.1323, 0.0843, 0.7738], ["Br", "8f", 0.136, 0.4419, 0.5428]], "relaxed_in": "r²SCAN+rVV10", "before_relaxation": {"source": "a calculated one from the Alexandria database", "space_group": "C2/c", "cell": {"a": 13.952, "b": 15.326, "c": 7.529, "beta": 107.72}, "sites": [["Cs", "4e", 0, 0.1138, 0.25], ["Li", "4e", 0, 0.7662, 0.25], ["Zn", "8f", 0.1933, 0.4257, 0.176], ["Br", "8f", 0.1041, 0.2921, 0.0589], ["Br", "8f", 0.1258, 0.0971, 0.7393], ["Br", "8f", 0.146, 0.4469, 0.4712]]}}, "values": {"formation_energy_eV_per_atom": -1.342, "energy_above_hull_meV_per_atom": 60, "cohesive_energy_eV_per_atom": 2.81, "band_gap_eV": 4.18, "gap_is_direct": false, "least_direct_gap_eV": 4.2, "density_g_per_cm3": 3.59, "volume_Å3_per_atom": 34.68, "magnetic_order": "none", "dimensions_of_bonding": 3, "is_polar": false, "nearest_neighbours_Å": {"Zn–Br": 2.33, "Li–Br": 2.48, "Cs–Br": 3.67}, "neighbours": {"Cs": "8 Br at 3.67 to 3.77 Å", "Li": "4 Br (2 at 2.48 and 2 at 2.63 Å) [LiBr₄, with angles of 99, 102, 127 and 131°]", "Zn": "4 Br at 2.33 to 2.50 Å [ZnBr₄ tetrahedron, angles 97 to 116°]", "Br1": "1 Zn at 2.36 Å, 1 Li at 2.48 Å and 1 Cs at 3.67 Å", "Br2": "1 Zn at 2.33 Å and 3 Cs (1 at 3.68, 1 at 3.71 and 1 at 3.77 Å)", "Br3": "2 Zn at 2.47 and 2.50 Å and 1 Li at 2.63 Å"}, "shortest_distances_of_other_pairs_Å": {"Li–Zn": 3.73}, "lowest_mixture_of_other_formulas": [{"formula": "Cs2ZnBr4", "space_group": "Pnma", "share_of_atoms": 0.35, "formation_energy_eV_per_atom": -1.683, "structure_is_from": "the Materials Project"}, {"formula": "Li2ZnBr4", "space_group": "Pnma", "share_of_atoms": 0.35, "formation_energy_eV_per_atom": -1.426, "structure_is_from": "the Materials Project"}, {"formula": "ZnBr2", "space_group": "I4_1/acd", "share_of_atoms": 0.3, "formation_energy_eV_per_atom": -1.011, "structure_is_from": "the Materials Project"}], "energy_above_that_mixture_meV_per_atom": 50}, "notes_on_the_results": {"notes": ["DFT reaches this structure both by itself and after a learned potential has taken the relaxation's first steps. No distortion of lower symmetry was looked for, except any that an order of spins or orbitals brings, so the crystal may be unstable against one.", "The crystal's relaxation moved far from the starting structure.", "Through its 4 Br, Li shares corners with 6 Zn. Through its 4 Br, Zn shares corners with 3 Li and 2 Zn (Zn–Br–Zn 110°). That count leaves out Cs.", "The crystal lies 60 meV per atom above another structure of this formula, one from our own calculations in space group P1. That structure has a formation energy of −1.402 eV per atom and 30.0 Å³ per atom, and is listed with 10 atoms in its primitive cell. On its own mesh of k-points, that structure's gap is 4.3 eV in r²SCAN+rVV10.", "No moments survive from a start with parallel spins.", "The band gap is indirect, from the zone-boundary point k = (0.5, 0.5, 0) to Γ. The least direct gap lies at Γ. Here k is in the reciprocal axes of the conventional cell."], "on_the_method": {"known_error": "On compounds with a large volume per atom in our tests, it missed measured formation enthalpies by 0.06 eV per atom and volumes by 1.7% on average. Its competing phases and elements may have used any of our builds. Put on one zero, their energies agreed within 0.13 meV per atom in nine of ten, but about one magnetic run in fifty ended in another state."}}, "run_times": {"relaxation_and_ground_state": ["The learned potential PET-MAD, first guess at the structure, which DFT may not use (20 atoms): 18 s on 4 vCPUs (AMD EPYC).", "r²SCAN+rVV10 single point, 3 runs (20 atoms): from 11 s (12 k-points, spin-polarised) to 18 s (75 k-points) on 16 vCPUs (Intel Xeon), summing to 44 s.", "r²SCAN+rVV10 relaxation, 4 runs (20 atoms): from 6 s (12 k-points, 2 steps) to 64 s (16 k-points, 13 steps) on 16 vCPUs (Intel Xeon), summing to 1.8 min.", "r²SCAN+rVV10 single point with band energies, 2 runs (20 atoms, 16 k-points): 18 s (bands at 44 k-points) and 20 s (bands at 61 k-points) on 16 vCPUs (Intel Xeon).", "Together these used 51 vCPU-minutes."]}}